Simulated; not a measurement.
{"formula": "C2H4O", "space_group": "P2_1/c", "property": "refractive index and optical absorption", "method": {"name": "r²SCAN+rVV10 by independent particles, moved to HSE06's gap, without excitons, local fields, phonons or spin–orbit coupling", "program": "dft", "known_error": "In our tests on three crystals of molecules or rare-gas atoms the refractive index was 6 to 9% too high, partly because their relaxed cells are denser than the measured ones."}, "notes": ["The onsets rest on HSE06's gap, which is too narrow in such crystals, and leave out excitons, which lower a real edge and so take back much of that error, or reverse it. In our two tests, that gap lay 0.3 and 0.4 eV above the measured edge of absorption.", "Coordinates of k are in the reciprocal axes of the conventional cell.", "The remaining notes are on the crystal's structure and ground state.", "In a crystal of molecules, the gap in r²SCAN+rVV10 was typically 35 to 45% narrower than by G₀W₀ in our tests."], "caution": "The crystal's structure or ground state is in some doubt; see the notes after the results.", "structure": {"cell": {"a": 4.477, "b": 8.285, "c": 6.969, "beta": 117.37}, "sites": [["C", "4e", 0.1487, 0.0577, 0.3027], ["C", "4e", 0.3551, 0.1334, 0.2157], ["H", "4e", 0.0834, 0.5691, 0.7698], ["H", "4e", 0.1514, 0.1075, 0.4476], ["H", "4e", 0.4356, 0.0614, 0.1177], ["H", "4e", 0.4883, 0.7364, 0.2017], ["O", "4e", -0.0012, 0.1621, 0.1175]], "relaxed_in": "r²SCAN+rVV10", "starting_structure": "a measured one from the Crystallography Open Database"}, "values": {"refractive_index_at_long_wavelengths": 1.53, "electronic_permittivity": 2.36, "refractive_index_at_589_nm": 1.55, "refractive_index_at_589_nm_by_polarisation": {"along b": 1.52, "nearly perpendicular to the ab plane": 1.54, "at 10° from a": 1.58}, "birefringence_at_long_wavelengths": 0.054, "birefringence_at_589_nm": 0.057, "abbe_number": 75, "onset_of_direct_absorption_at_1_per_μm_eV": 7.66, "onset_above_band_gap_eV": 0.27, "onset_of_direct_absorption_at_10_per_μm_eV": 8.1, "direct_absorption_at_589_nm_per_μm": 0, "efficiency_of_an_ideal_solar_cell_0.5_μm_thick_by_direct_absorption_percent": 0.0}, "ground_state": {"method": "r²SCAN+rVV10", "program": "dft", "energy_above_hull_meV_per_atom": 363, "magnetic_order": "none"}, "notes_on_the_results": {"notes": ["Every transition is moved up by 1.36 eV, which makes the least direct gap 7.52 eV, as in HSE06. The band gap in HSE06 is 7.39 eV, and without phonons nothing is absorbed between the two.", "The transition across r²SCAN+rVV10's least direct gap, at a point near k = (0.5, 0.04, 0), is weak: its Kane energy 2|p|²/m is 0.40 eV, as a mean over polarisations. That is summed over the 2 transitions within about 0.03 eV of the lowest. The first transition at that point whose mean Kane energy is 1 eV or more lies 1.54 eV higher.", "Some polarisation reaches 1 per μm at 7.53 eV, and at 7.97 eV all of them do, a spread of 0.43 eV. The first polarisation lies along b and the last at 4° from a, 90° apart.", "Up to 15 eV, the mean ε₂, smoothed by 0.1 eV, has peaks of 1.8 at 9.7 eV, 2.1 at 10.4 eV, 2.4 at 11.7 eV and 4.1 at 13.9 eV.", "The remaining notes are on the crystal's structure and ground state.", "Its volume ends 9% smaller than in the measured structure from which it began. The calculation leaves out thermal and zero-point expansion.", "Another structure of this formula, a measured one (COD 7225252) in space group P-1, made of separate C₄H₈O₂ molecules, lies 232 meV per atom below the crystal."]}, "run_times": {"this_property": ["HSE06 single point with band energies (28 atoms, 24 k-points, bands at 8 k-points): 16 s on 16 vCPUs (AMD EPYC).", "r²SCAN+rVV10 single point with independent-particle optics (28 atoms, 84 k-points, 101 bands, k·p interpolation between the k-points): 16 s on 16 vCPUs (AMD EPYC).", "r²SCAN+rVV10 single point with independent-particle optics (28 atoms, 84 k-points, 1 k-point for the optics, 46 empty bands): 10 s on 16 vCPUs (AMD EPYC).", "Together these used 11 vCPU-minutes."]}}